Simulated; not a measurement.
{"material": "amorphous SiO₂/largely crystalline HfO₂ with an oxide layer of 75% Ho and 25% Nb", "family": "dipole layers between amorphous silica and largely crystalline hafnia", "design": {"dopant": "Nb", "codopant": "Ho", "share": 75}, "added_cations_1e14_per_cm2": {"Ho": 5.44, "Nb": 1.81}, "method": "Learned potentials made this structure. NEP89 quenched the two films, and PET-MAD relaxed them, and then, with every mass set to 25 u, melted the middle of the stack at 5000 K, held it at 3200 K for 4.5 ps, cooled it to 1400 K in 9 ps and then to 100 K, and relaxed it. r²SCAN in our DFT code at 500 eV (PAW, Γ point, dipole correction) then relaxed it for up to 12 steps, towards 0.12 eV/Å. Atoms tagged 0 stayed where the potentials put them, and those tagged 2 moved as one body. The undoped stacks' and crystalline oxides' values were calculated beforehand in our DFT code, with the same PAW files. A threshold shift is the vacuum step of a blank, which is the same stack with a layer of HfO₂, less this stack's. The learned potential is poor for open 4f shells, so it melted Y in place of Ho, and only the DFT relaxation tells the two apart. There Ho is trivalent, with its 4f electrons held in the core, so their levels are left out of the gap.", "check_against_measurements": "This method missed its check: for six elements, differences between mean shifts were 0.32 V off, where 0.25 was allowed and predicting no change gives 0.44. That supports a large change's direction, and not its size. The other quantities are unchecked. No measured shift was compared for Ho. No measured shift was compared for Nb.", "limits": "There is no silicon channel, gate metal or fixed charge, and the layer was put at the interface by hand. The potentials have no explicit long-range electrostatics. PET-MAD's energies favour large dipoles more than r²SCAN's do, so it probably exaggerates differences between layers. The slab's free faces can set its gap. The melt's height is fixed by an assumed volume for each oxide, which the added thickness mostly repeats.", "note": "This is one small glass. Its step scatters from glass to glass by 0.6 to 1.2 V, depending on the layer, so only the mean of many is a prediction. A state's shares are as our DFT code divides it among the atoms, and another division would give other shares.", "caution": "Some of these results are doubtful; see the notes after them.", "zero_of_the_shifts": "The blank only adds HfO₂ to HfO₂, which should shift nothing, yet its vacuum step lies 0.26 ± 0.05 V from that of the stack with no layer, for an unknown cause. So the zero of these shifts is unsure by about that much, and those from the blank were mostly more negative than the measured ones.", "threshold_shift_of_all_cells_V": {"mean": -0.393, "standard_error": 0.077, "cells": 127, "mean_from_the_stack_with_no_layer": -0.137}, "r2SCAN": {"vacuum_step_hafnia_less_silica_eV": -1.884, "slab_gap_eV": 3.516, "highest_filled_state_shares": {"O": 0.96, "Si": 0.03, "Hf": 0.0, "Ho": 0.01, "Nb": 0.0}, "lowest_empty_state_shares": {"O": 0.31, "Si": 0.0, "Hf": 0.06, "Ho": 0.02, "Nb": 0.61}, "threshold_shift_V": 0.532, "largest_force_left_eV_per_angstrom": 0.09, "dopants": {"Ho": {"effective_coordination_number": 5.15, "oxygen_bond_angstrom": 2.229, "share_of_its_oxygens_on_Si": 0.43, "share_of_its_oxygens_on_Hf": 0.43}, "Nb": {"effective_coordination_number": 5.06, "oxygen_bond_angstrom": 1.961, "share_of_its_oxygens_on_Si": 0.0, "share_of_its_oxygens_on_Hf": 0.82}}, "Si_O_Si_bridges": 44, "oxygens_on_one_Si": 8, "O_O_bonds": 0}, "structure_from_the_learned_potentials": {"cell_angstrom": [10.5, 10.5, 29.0], "elements": "O O O O Si O O Si O Si O Si O O O O O Si Si O O Si Si Si O Si O O O Si O O O Si Si O O O Si O Si O O Si O Si O O Si O O O O O Si O O O O O O Si O Si Si O O O Si O O Si O O Hf O O O O O Hf O Hf Hf O O O Hf Hf O Hf Hf O O Hf Hf O O O O O O O O O Hf O O Hf Hf O O O O O O O Hf O O O Hf Hf Hf O Hf Hf O O O Hf O O O Hf O O O Hf O Hf O Hf O O O Ho O O Ho O Nb Ho O O O Ho Ho O O O O O O Ho Nb", "tags": "1110101011001110101010100111111101010000011100000000000110011100111100011122121222121121222221111111221212212122121121211121112222122112211121221111111111111111111111", "positions_angstrom": [[2.46, 5.462, 11.476], [7.999, 8.274, 9.732], [1.773, 2.046, 13.363], [5.884, 2.443, 5.434], [2.618, 0.754, 12.947], [0.564, 1.267, 5.349], [1.544, 10.301, 12.173], [8.22, 1.629, 8.234], [8.851, 5.958, 9.198], [3.02, 5.959, 10.051], [4.979, 0.571, 7.2], [3.121, 4.092, 7.617], [7.652, 10.4, 11.403], [0.771, 9.127, 9.907], [1.537, 7.784, 12.229], [8.508, 2.124, 5.195], [9.685, 8.982, 11.85], [9.2, 8.319, 5.812], [1.745, 8.356, 8.896], [8.0, 7.351, 5.206], [5.452, 0.838, 9.797], [5.835, 0.018, 8.453], [8.152, 8.832, 11.271], [1.862, 1.843, 8.712], [3.276, 1.653, 5.566], [4.435, 7.992, 8.892], [8.478, 2.019, 9.749], [3.344, 4.777, 9.042], [10.247, 6.185, 11.491], [1.184, 6.19, 12.229], [10.101, 3.952, 10.426], [1.816, 6.818, 9.398], [7.012, 6.582, 7.483], [9.173, 5.288, 10.656], [3.934, 6.487, 6.104], [3.212, 9.027, 9.118], [9.583, 1.3, 7.431], [5.411, 6.386, 5.41], [4.66, 1.943, 6.384], [0.157, 7.94, 5.162], [6.974, 6.236, 5.881], [3.303, 0.08, 14.274], [3.108, 1.852, 9.695], [9.868, 2.382, 10.492], [1.915, 0.639, 7.62], [9.534, 1.0, 5.828], [1.792, 3.168, 7.749], [2.84, 7.321, 5.245], [8.152, 7.243, 8.443], [7.395, 0.229, 8.046], [2.162, 9.77, 5.359], [4.149, 7.168, 7.546], [7.429, 4.682, 5.563], [3.195, 5.057, 6.329], [1.643, 8.293, 5.742], [3.992, 1.086, 12.07], [4.381, 6.903, 10.117], [9.048, 9.944, 5.56], [7.467, 2.858, 7.476], [7.87, 4.948, 11.503], [4.973, 3.255, 10.973], [8.091, 1.016, 12.488], [4.41, 3.12, 7.473], [1.981, 0.748, 5.974], [4.426, 1.813, 10.619], [0.603, 1.686, 9.739], [5.714, 8.922, 8.68], [6.905, 2.078, 12.763], [7.337, 3.072, 5.868], [9.196, 7.953, 7.414], [1.437, 8.235, 7.339], [0.758, 9.036, 11.542], [2.392, 8.134, 18.09], [0.575, 8.452, 20.088], [2.23, 0.521, 23.41], [0.478, 6.92, 23.834], [4.469, 1.365, 16.595], [2.234, 9.768, 21.826], [7.899, 10.417, 18.413], [5.731, 9.775, 21.822], [9.229, 0.523, 23.408], [5.73, 7.248, 22.023], [9.165, 9.515, 19.603], [5.73, 0.525, 23.406], [0.586, 5.496, 19.39], [1.214, 2.674, 16.073], [5.73, 1.998, 22.016], [4.96, 5.116, 15.551], [7.481, 8.362, 22.306], [7.481, 4.48, 23.779], [5.73, 5.775, 23.411], [0.482, 3.108, 22.308], [3.982, 4.479, 23.782], [7.839, 8.08, 15.944], [8.295, 3.612, 16.514], [7.417, 6.767, 17.361], [9.196, 7.886, 18.313], [5.213, 6.962, 16.678], [6.184, 6.445, 19.055], [4.039, 8.57, 20.171], [0.48, 4.478, 23.779], [9.231, 7.243, 22.013], [0.332, 0.376, 19.23], [7.483, 6.922, 23.833], [7.302, 2.031, 15.958], [7.481, 3.112, 22.305], [2.23, 7.241, 22.02], [10.107, 0.614, 16.289], [3.979, 8.36, 22.31], [2.23, 4.214, 19.738], [7.481, 9.73, 23.781], [0.479, 9.727, 23.776], [7.377, 8.783, 20.266], [2.23, 1.991, 22.018], [5.231, 9.209, 17.967], [7.457, 3.651, 20.129], [3.978, 6.921, 23.838], [9.369, 4.134, 19.596], [9.232, 1.994, 22.018], [3.045, 5.006, 15.976], [3.772, 0.564, 19.549], [2.174, 9.812, 19.498], [3.98, 3.111, 22.308], [5.681, 4.592, 19.698], [7.069, 5.203, 16.07], [0.547, 7.119, 18.294], [2.23, 5.771, 23.411], [5.73, 4.526, 21.824], [3.98, 1.671, 23.834], [3.982, 9.729, 23.783], [4.334, 7.358, 18.53], [7.479, 1.672, 23.831], [9.228, 9.771, 21.823], [2.136, 0.155, 17.493], [5.826, 10.092, 19.642], [9.231, 4.52, 21.822], [0.48, 1.669, 23.837], [0.518, 3.163, 20.269], [1.181, 4.744, 15.462], [4.09, 3.314, 20.217], [9.23, 5.774, 23.405], [0.492, 6.172, 16.596], [0.481, 8.357, 22.305], [2.233, 4.52, 21.826], [7.296, 7.98, 12.308], [9.518, 1.823, 12.019], [6.489, 7.913, 14.217], [8.588, 0.436, 13.935], [5.875, 9.876, 15.089], [6.079, 4.297, 12.411], [2.394, 2.742, 18.378], [0.734, 1.501, 17.484], [7.897, 10.384, 16.205], [5.325, 6.124, 13.893], [1.122, 5.504, 13.677], [3.616, 5.679, 19.345], [5.444, 1.458, 14.349], [10.381, 1.818, 14.299], [5.2, 3.544, 14.377], [8.568, 5.204, 18.076], [9.652, 3.777, 15.126], [9.631, 2.827, 18.013], [5.966, 1.507, 19.077], [5.232, 3.816, 17.874], [3.868, 9.814, 16.223], [4.361, 2.093, 18.3]]}, "structure_after_r2SCAN": {"cell_angstrom": [10.5, 10.5, 29.0], "elements": "O O O O Si O O Si O Si O Si O O O O O Si Si O O Si Si Si O Si O O O Si O O O Si Si O O O Si O Si O O Si O Si O O Si O O O O O Si O O O O O O Si O Si Si O O O Si O O Si O O Hf O O O O O Hf O Hf Hf O O O Hf Hf O Hf Hf O O Hf Hf O O O O O O O O O Hf O O Hf Hf O O O O O O O Hf O O O Hf Hf Hf O Hf Hf O O O Hf O O O Hf O O O Hf O Hf O Hf O O O Ho O O Ho O Nb Ho O O O Ho Ho O O O O O O Ho Nb", "tags": "1110101011001110101010100111111101010000011100000000000110011100111100011122121222121121222221111111221212212122121121211121112222122112211121221111111111111111111111", "positions_angstrom": [[2.483, 5.493, 11.458], [8.007, 8.258, 9.717], [1.794, 2.147, 13.232], [5.884, 2.443, 5.434], [2.618, 0.831, 12.857], [0.564, 1.267, 5.349], [1.488, 10.372, 12.158], [8.22, 1.629, 8.234], [8.846, 5.939, 9.164], [3.046, 5.975, 10.033], [4.979, 0.571, 7.2], [3.121, 4.092, 7.617], [7.68, 10.39, 11.275], [0.782, 9.169, 9.875], [1.567, 7.837, 12.184], [8.508, 2.124, 5.195], [9.698, 8.988, 11.826], [9.2, 8.319, 5.812], [1.76, 8.378, 8.884], [8.0, 7.351, 5.206], [5.464, 0.84, 9.791], [5.835, 0.018, 8.453], [8.175, 8.824, 11.236], [1.862, 1.843, 8.712], [3.276, 1.653, 5.566], [4.445, 8.0, 8.881], [8.477, 2.067, 9.736], [3.347, 4.786, 9.033], [10.27, 6.25, 11.386], [1.192, 6.245, 12.142], [10.151, 3.969, 10.397], [1.838, 6.846, 9.4], [7.012, 6.582, 7.483], [9.203, 5.294, 10.615], [3.934, 6.487, 6.104], [3.228, 9.04, 9.113], [9.583, 1.3, 7.431], [5.411, 6.386, 5.41], [4.66, 1.943, 6.384], [0.157, 7.94, 5.162], [6.974, 6.236, 5.881], [3.274, 0.11, 14.164], [3.104, 1.848, 9.69], [9.883, 2.406, 10.455], [1.915, 0.639, 7.62], [9.534, 1.0, 5.828], [1.792, 3.168, 7.749], [2.84, 7.321, 5.245], [8.152, 7.243, 8.443], [7.395, 0.229, 8.046], [2.162, 9.77, 5.359], [4.149, 7.168, 7.546], [7.429, 4.682, 5.563], [3.195, 5.057, 6.329], [1.643, 8.293, 5.742], [4.022, 1.114, 12.018], [4.401, 6.919, 10.108], [9.048, 9.944, 5.56], [7.467, 2.858, 7.476], [7.931, 4.932, 11.494], [4.991, 3.29, 10.875], [8.101, 0.991, 12.373], [4.41, 3.12, 7.473], [1.981, 0.748, 5.974], [4.447, 1.843, 10.565], [0.603, 1.674, 9.726], [5.726, 8.924, 8.681], [6.908, 2.034, 12.632], [7.337, 3.072, 5.868], [9.196, 7.953, 7.414], [1.437, 8.235, 7.339], [0.761, 9.078, 11.503], [2.457, 8.018, 17.801], [0.645, 8.323, 19.816], [2.295, 0.407, 23.13], [0.543, 6.805, 23.555], [4.512, 1.225, 16.376], [2.298, 9.653, 21.546], [7.972, 10.306, 18.157], [5.796, 9.661, 21.543], [9.294, 0.408, 23.128], [5.796, 7.134, 21.744], [9.223, 9.386, 19.326], [5.795, 0.41, 23.127], [0.647, 5.379, 19.134], [1.216, 2.521, 15.87], [5.795, 1.884, 21.737], [4.961, 4.982, 15.376], [7.546, 8.247, 22.026], [7.546, 4.365, 23.5], [5.795, 5.66, 23.132], [0.547, 2.993, 22.028], [4.046, 4.364, 23.503], [7.841, 7.996, 15.721], [8.286, 3.478, 16.279], [7.502, 6.654, 17.125], [9.273, 7.765, 18.033], [5.222, 6.894, 16.384], [6.236, 6.329, 18.769], [4.098, 8.447, 19.898], [0.545, 4.363, 23.5], [9.296, 7.129, 21.734], [0.4, 0.256, 19.021], [7.548, 6.807, 23.554], [7.29, 1.896, 15.756], [7.546, 2.997, 22.026], [2.295, 7.126, 21.74], [10.143, 0.441, 16.093], [4.044, 8.245, 22.03], [2.289, 4.104, 19.464], [7.546, 9.615, 23.502], [0.544, 9.613, 23.497], [7.444, 8.65, 19.985], [2.295, 1.876, 21.739], [5.29, 9.105, 17.712], [7.513, 3.533, 19.862], [4.043, 6.806, 23.558], [9.432, 3.999, 19.318], [9.296, 1.879, 21.739], [3.038, 4.875, 15.772], [3.833, 0.446, 19.308], [2.24, 9.684, 19.244], [4.045, 2.996, 22.028], [5.748, 4.478, 19.419], [7.106, 5.11, 15.838], [0.621, 6.996, 18.035], [2.295, 5.656, 23.132], [5.795, 4.412, 21.545], [4.045, 1.556, 23.554], [4.047, 9.614, 23.504], [4.39, 7.241, 18.25], [7.544, 1.558, 23.552], [9.293, 9.657, 21.544], [2.188, 0.046, 17.272], [5.894, 9.979, 19.375], [9.296, 4.406, 21.542], [0.545, 1.554, 23.558], [0.585, 3.038, 19.99], [1.189, 4.584, 15.231], [4.156, 3.2, 19.941], [9.295, 5.659, 23.126], [0.505, 5.978, 16.394], [0.546, 8.242, 22.026], [2.298, 4.405, 21.547], [7.312, 7.986, 12.27], [9.532, 1.813, 11.966], [6.415, 7.771, 14.1], [8.58, 0.364, 13.799], [5.855, 9.759, 14.892], [6.14, 4.22, 12.331], [2.452, 2.628, 18.119], [0.758, 1.36, 17.278], [7.904, 10.264, 15.948], [5.333, 5.95, 13.695], [1.068, 5.552, 13.573], [3.679, 5.557, 19.058], [5.438, 1.342, 14.172], [10.418, 1.67, 14.142], [5.207, 3.411, 14.248], [8.625, 5.082, 17.829], [9.647, 3.598, 14.894], [9.636, 2.687, 17.755], [6.027, 1.393, 18.821], [5.299, 3.696, 17.601], [3.884, 9.688, 16.011], [4.403, 1.967, 18.063]]}, "notes_on_the_results": {"known_limit": "Where our DFT code holds a lanthanide's 4f shell in the core, it uses pslibrary's PAW files with an added f projector. That projector was set by agreement with VASP, so a repeat in VASP isn't wholly independent. "}, "run_times": ["melt and quench of 2 cells with the learned potential PET-MAD, 64 runs (166 atoms): 2,017 to 4,886 s each on 4 vCPUs (AMD EPYC, Intel Xeon).", "r²SCAN relaxation in our DFT code, 128 runs (166 atoms): 128 to 1,450 s each on 16 vCPUs (AMD EPYC, Intel Xeon).", "HSE06 single point in our DFT code, 4 runs (166 atoms): 413 to 630 s each on 16 vCPUs (AMD EPYC)."]}